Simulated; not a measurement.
{"formula": "TeSe5", "space_group": "C2", "property": "dielectric response", "method": {"name": "r²SCAN perturbation theory for the field, and r²SCAN+rVV10 finite displacements for the vibrations, at 0 K", "program": "dft", "known_error": "In our tests against measurements, in r²SCAN, electronic permittivities of main-group and closed-shell compounds were typically 4% too high (65 crystals), and static ones under 20 were 4% off (85, mostly measured at room temperature)."}, "notes": ["In our tests on crystals that have gaps under 1.5 eV and no Pb or Bi, the electronic permittivity was up to 40% off.", "The indices and the reflectance, at normal incidence, hold well below the gap and above the vibrations, and the polarisability is by Clausius and Mossotti's relation. A single permittivity is a mean over directions, and the single index and the reflectance follow from the mean electronic permittivity. The principal indices are listed lowest first, and the birefringence is their spread.", "Tensors have x along a and y in the plane of a and b, and a Born tensor is that of the atom at its site's listed position, with a row for each direction of the field. An element's sites are numbered in the structure's order.", "The listed frequencies are harmonic, at Γ and transverse, with each degenerate set given once. Stability away from Γ wasn't calculated.", "The static permittivity is for a cell that keeps its shape, so it leaves out any part from a piezoelectric strain.", "The values leave out spin–orbit coupling.", "The remaining notes are on the crystal's structure and ground state.", "Without spin–orbit coupling, a narrow gap in r²SCAN+rVV10 of a compound of Sb, Te, Hg or Tl can be too wide as well as too narrow."], "values": {"static_permittivity": 15.2, "electronic_permittivity": 12.9, "ionic_permittivity": 2.3, "refractive_index": 3.59, "principal_refractive_indices": [3.295, 3.308, 4.095], "birefringence": 0.8, "reflectance_below_the_gap": 0.318, "electronic_polarisability_Å3_per_formula_unit": 31.9, "static_permittivity_tensor": [[12.3, 0, 1.0], [0, 14.3, 0], [1.0, 0, 18.9]], "electronic_permittivity_tensor": [[11.1, 0, 0.9], [0, 10.9, 0], [0.9, 0, 16.6]], "born_charges_e": [{"site": "Te", "mean": 0.98, "tensor": [[-0.86, 0, -0.86], [0, 2.77, 0], [-1.56, 0, 1.02]]}, {"site": "Se1", "mean": 0.08, "tensor": [[-0.9, 0, -0.61], [0, 0.88, 0], [-1.15, 0, 0.25]]}, {"site": "Se2", "mean": -0.24, "tensor": [[0.12, -0.65, 0.05], [-0.68, -0.56, 0.48], [0.39, 0.64, -0.28]]}, {"site": "Se3", "mean": -0.29, "tensor": [[0.76, -0.81, 0.68], [-0.7, -1.27, 0.39], [0.97, 0.68, -0.36]]}], "infrared_active_frequencies_cm-1": [54, 64, 64, 90, 108, 117, 123, 131, 138, 183, 185, 207, 210, 226, 231], "permittivity_that_each_adds": [0.3, 0.0, 0.01, 0.03, 0.67, 0.05, 0.22, 0.61, 0.33, 0.03, 0.01, 0.03, 0.0, 0.01, 0.0], "other_optical_frequencies_cm-1": [], "highest_polar_longitudinal_frequency_cm-1": 231}, "structure": {"cell": {"a": 7.541, "b": 4.278, "c": 10.382, "beta": 90.66}, "sites": [["Te", "2a", 0, 0, 0], ["Se", "2b", 0, 0.9516, 0.5], ["Se", "4c", 0.1146, 0.6126, 0.3391], ["Se", "4c", 0.1149, 0.6164, 0.824]], "relaxed_in": "r²SCAN+rVV10", "starting_structure": "a calculated one, made by putting other elements into a structure from the Materials Project or the Crystallography Open Database and relaxing it with the learned potential PET-OMat"}, "ground_state": {"method": "r²SCAN+rVV10", "program": "dft", "energy_above_hull_meV_per_atom": 1, "magnetic_order": "none"}, "notes_on_the_results": {"notes": ["Of the 2.30 that the ions add to the mean permittivity, 0.67 comes from the vibration at 108 cm⁻¹ (kinetic energy 89% Se and 11% Te), 0.61 from that at 131 cm⁻¹ (88% Se and 12% Te) and 0.33 from that at 138 cm⁻¹ (97% Se). The lowest vibration that adds 0.1 or more is at 54 cm⁻¹ (63% Se and 37% Te), and adds 0.30. The polar vibrations' mean frequency, weighted by what each adds and taken over inverse squares, is 98 cm⁻¹.", "The lowest optical vibration's kinetic energy is 63% Se and 37% Te, and the highest one's 100% Se.", "The remaining notes are on the crystal's structure and ground state.", "The crystal's relaxation began in space group P1 with 6 atoms in the primitive cell, and ended within 0.03 Å of the higher symmetry of space group C2."]}, "run_times": {"this_property": ["r²SCAN+rVV10 finite-difference Γ-point phonons with their ground state (6 atoms, 168 k-points): 11 min on 16 vCPUs (Intel Xeon).", "r²SCAN DFPT permittivity and Born charges with their ground state (6 atoms, 168 k-points, 256-point k-mesh for the field's response in a reduced basis): 1.9 min on 16 vCPUs (AMD EPYC).", "Together these used 3.4 vCPU-hours."]}}